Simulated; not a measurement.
{"formula": "RbBi4S6", "space_group": "Cmcm", "property": "orbital make-up of the electronic states", "method": {"name": "r²SCAN+rVV10, with Löwdin's projections of the states", "program": "our DFT code", "known_error": "In our tests on 61 crystals, our DFT code and VASP agreed within 0.05 eV on a centre and 1 point on a share nine times in ten, but another choice of orbitals often changes a share by 10 to 60% of itself, and typically moves a centre by 0.1 eV, or by 0.3 for an early metal's d and 0.7 for a metal's p."}, "notes": ["Our DFT code projects the states on free atoms' orbitals, made orthogonal by Löwdin's method, and our own script averages over energy, so counts and shares are approximate.", "A shell's centre is the mean energy of the middle 80% of its filled states, over all its element's atoms, and its marks are the means around their 10% and 90% points. Its count includes its share of the bonds, so a formally empty shell has one too.", "Energies are from the Fermi level, and states are counted down to −17 eV. A shell may have gaps between its marks, so its centre is a mean and needn't be a level. Weight in a distant band can pull a mark far out, and the centre too.", "Densities of states are of both spins, and are converged to about 5%, except beside narrow peaks and in dips. Those at the Fermi level are averaged over about 0.1 eV, so beside a steep edge they take in its tail.", "The empty d shell of Rb isn't projected on, though those of Ca, Sr and Ba are. So the other atoms' figures take in part of that weight, and can read up to about a fifth higher than they would beside one of those three.", "The rest of the states lies in shells that aren't named, such as most elements' outer s, or in no orbital, as between the atoms. Most metals' empty p shells aren't projected on, so their neighbours' counts and shares take in part of that weight.", "These states are calculated without spin–orbit coupling, which would split Bi 6p and Rb 4p."], "structure": {"cell": {"a": 4.303, "b": 13.238, "c": 20.744}, "sites": [["Rb", "4c", 0, 0.1512, 0.25], ["Bi", "8f", 0, 0.098, 0.6336], ["Bi", "8f", 0, 0.3658, 0.5435], ["S", "4a", 0, 0, 0], ["S", "4c", 0, 0.8314, 0.25], ["S", "8f", 0, 0.255, 0.0847], ["S", "8f", 0, 0.473, 0.6543]], "relaxed_in": "r²SCAN+rVV10", "starting_structure": "a calculated one from the Alexandria database"}, "values": {"filled_shells": {"Rb 4p": {"electrons_per_atom": 6.0, "centre_eV": -11.47, "lower_mark_eV": -11.6, "upper_mark_eV": -11.2}, "Bi 6s": {"electrons_per_atom": 1.9, "centre_eV": -11.41, "lower_mark_eV": -14.8, "upper_mark_eV": -4.8}, "Bi 6p": {"electrons_per_atom": 2.3, "centre_eV": null, "lower_mark_eV": null, "upper_mark_eV": -2.0}, "S 3p": {"electrons_per_atom": 4.7, "centre_eV": -3.62, "lower_mark_eV": -6.4, "upper_mark_eV": -2.1}}, "states_at_the_fermi_level_per_eV_per_atom": 0.16, "mean_states_per_eV_per_atom_in_ranges_from_the_fermi_level": {"−1.5 to 0 eV": 0.061, "−0.3 to 0 eV": 0.15, "0 to 0.3 eV": 0.18, "0 to 1.5 eV": 0.41}, "shares_at_the_fermi_level_percent": {"Bi 6p": 68, "S 3p": 18, "Bi 6s": 1, "the rest": 12}, "states_at_the_fermi_level_per_eV_per_atom_of_its_element": {"Bi 6s": 0.006, "Bi 6p": 0.3, "S 3p": 0.054}}, "ground_state": {"method": "r²SCAN+rVV10", "program": "our DFT code", "energy_above_hull_meV_per_atom": 52, "magnetic_order": "none"}, "notes_on_the_results": {"notes": ["Part of Bi 6p lies far down, among the s bands, which pull its lower mark down to −12.8 eV, and can pull its centre too, which comes out at −5.33 eV, so neither is given as a value.", "Within 1.5 eV of the Fermi level the density of states, per eV and atom and averaged over about 0.1 eV, is highest (0.63) at the upper end of that range. Unaveraged, it is under 0.002, as in a gap or a very light band, from about −1.49 to −1.14 eV."]}, "run_times": {"this_property": ["Our DFT code, r²SCAN+rVV10 single point with density of states (22 atoms, 243 k-points, 1,024-point k-mesh for the density of states): 2.5 min on 16 vCPUs (Intel Xeon)."]}}